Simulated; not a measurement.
{"property": "binding energies and charge levels of a defect pair", "host": "α-quartz SiO₂", "formula": "SiO2", "space_group": "P3_221", "defect": "Mg on a site of Si next to Zr on a site of Si", "symbol": "Mg_Si–Zr_Si", "method": "The defects' values and the gaps are calculated by DFT, and not measured. The main ones are the hybrid HSE06's, with PBE0's and r²SCAN's beside them where those were obtained. The program is the DFT code, a plane-wave PAW code, at 420 eV, with one mean-value k-point in each supercell. In every functional the cell is held at r²SCAN's lattice, and the host's sites and the distances between them are r²SCAN's. At each charge r²SCAN relaxed many starts in the small cell (sites, bonds made or broken, spins and random moves), and the best of those in the main cell. HSE06 then relaxed the best few at the charges that might be stable, with further starts where a carrier might settle on one atom. PBE0, whose gap is wider, relaxed HSE06's lowest states again. Charged cells have Kumagai and Oba's correction (Phys. Rev. B 89, 195205), by our own code, with the static permittivity. Band edges are the perfect crystal's in the same functional, a hybrid's from a coarse mesh plus r²SCAN's change to a fine one, and they aren't shifted to the measured gap. As a check of the size, r²SCAN's lowest structures were relaxed again in the large cell. There is no spin–orbit coupling, dispersion term or vibrational energy. Each run's spin is collinear and fixed. Open shells with no net spin were tried only on dangling bonds in a covalent crystal, or where some moments had turned over by themselves. Holes on separate anions were mostly tried only with parallel spins, so their net spin is undecided.", "known_error": "Against 60 measured levels of pairs, most of them in Si and none a deep one in an oxide, this method's HSE06 missed by 0.09 eV on average and by at most 0.42, so close levels or spins may be in the wrong order, and 14 of the 60 came out metastable or at or beyond a band's edge. Against 18 measured binding energies HSE06 missed by 0.21 eV on average and by at most 0.74, nearly always binding too strongly. Other functionals' values weren't checked against measurements. Levels in wide-gap oxides and nitrides are probably less sure, since they move with the share of exact exchange. The large cell moved about 95% of r²SCAN's levels and bindings by 0.09 eV or less, though it tends to move a layered host's further. Searching 61 defects again, with three times the random moves, found a lower state in HSE06 for 5 of them, by 0.2 to 0.5 eV, and at 7 of 183 stable charges.", "definitions": "The two parts are nearest neighbours of their kinds of site, except where an atom has left its site and joins them, and an interstitial lies beside its partner or on an atom beside it. A binding energy is the separate parts' energy less the pair's, so it's positive where they attract. At a fixed charge the parts share it in the cheapest way that their counted states allow, which may leave a hole (h⁺) or an electron (e⁻) to the crystal. At a given Fermi level each has its own stable charge, and electrons come and go at that level. A neutral defect is the lowest of its neutral state and its charged ones with their carriers given to the crystal, at the band's edge or self-trapped. Each charge has the lowest sites, shape and spin that were found for it, so a level may join states on unlike sites. Levels are thermodynamic. Stable charges, structures and unlabelled values are HSE06's. A level at or just beyond an edge is of a localised state, and may lie inside the real gap, above all where HSE06's is too narrow. Another functional's values are for the same charges, from its own valence band, and may lie outside its own gap. They're left out where no such state was obtained in it, or its lowest isn't counted. A state isn't counted if a carrier has over 30% of its weight spread on the far half of the atoms, so shallow, hydrogen-like levels are missing, and such a donor or acceptor shows as charged across the gap. Nor is one in which the host breaks down at an extreme charge, by joining its anions with more holes than the parts bring or by further atoms leaving their sites, though most that have a milder charge's shape do count, as do most pairs with v_O at +2. Such states weren't searched in full. A state's energy is its cell's less the perfect cell's, with its electrons exchanged at the valence band's top and no reservoir for its atoms. Its nearest atoms are in Å from its middle. An atom's moment is the spin in its share of the cell, which can be a neighbour's dangling bond's. A small v is a vacancy.", "notes_with_values_in_HSE06_unless_they_name_another_method": ["Some of these results are doubtful; see the notes after them."], "band_gap_eV": {"HSE06": 7.78, "PBE0": 8.55, "r2SCAN": 6.6}, "binding_energies": {"at_fixed_charge": [{"reaction": "Mg_Si(0) + Zr_Si(0) → Mg_Si–Zr_Si(0)", "binding_eV": {"HSE06": 2.06, "PBE0": 2.07, "r2SCAN": 1.76, "r2SCAN_in_the_large_cell": 1.62}}, {"reaction": "Mg_Si(-2) + Zr_Si(0) → Mg_Si–Zr_Si(-2)", "binding_eV": {"HSE06": -0.01, "PBE0": -0.01, "r2SCAN": 0.01, "r2SCAN_in_the_large_cell": 0.04}}], "by_fermi_level_in_HSE06": [{"fermi_level": "the valence band's top", "reaction": "Mg_Si(+1) + Zr_Si(0) + e⁻ → Mg_Si–Zr_Si(0)", "doubt": "Undecided, since in HSE06 it would move by +1.0 eV with the rearranged states that aren't counted.", "binding_eV": {"HSE06": 0.89}}, {"fermi_level": "mid-gap", "reaction": "Mg_Si(-2) + Zr_Si(0) → Mg_Si–Zr_Si(-2)", "binding_eV": {"HSE06": -0.01}}, {"fermi_level": "the conduction band's bottom", "reaction": "Mg_Si(-2) + Zr_Si(-1) → Mg_Si–Zr_Si(-2) + e⁻", "binding_eV": {"HSE06": -0.29}}], "between_neutral_defects_in_HSE06": {"binding_eV": {"HSE06": 2.06}, "with_their_carriers_in_the_crystal": []}}, "stable_charges_in_HSE06": [0, -2], "charge_transition_levels": [{"transition": "(0/-2)", "above_valence_band_eV": {"HSE06": 3.61, "PBE0": 4.01, "r2SCAN": 2.7, "r2SCAN_in_the_large_cell": 2.6}, "below_conduction_band_in_HSE06_eV": 4.17}], "levels_of_metastable_charges_between": [{"transition": "(0/-1)", "above_valence_band_eV": {"HSE06": 3.75, "r2SCAN": 2.69}, "below_conduction_band_in_HSE06_eV": 4.03}, {"transition": "(-1/-2)", "above_valence_band_eV": {"HSE06": 3.48, "r2SCAN": 2.71}, "below_conduction_band_in_HSE06_eV": 4.3}], "parts_alone": {"Mg_Si": {"stable_charges_in_HSE06": [1, 0, -1, -2], "charge_transition_levels": [{"transition": "(+1/0)", "above_valence_band_eV": {"HSE06": 1.17, "r2SCAN": 0.16, "r2SCAN_in_the_large_cell": 0.15}, "below_conduction_band_in_HSE06_eV": 6.62}, {"transition": "(0/-1)", "above_valence_band_eV": {"HSE06": 2.14, "PBE0": 2.54, "r2SCAN": 1.19, "r2SCAN_in_the_large_cell": 1.19}, "below_conduction_band_in_HSE06_eV": 5.65}, {"transition": "(-1/-2)", "above_valence_band_eV": {"HSE06": 3.03, "PBE0": 3.41, "r2SCAN": 2.46, "r2SCAN_in_the_large_cell": 2.44}, "below_conduction_band_in_HSE06_eV": 4.76}]}, "Zr_Si": {"stable_charges_in_HSE06": [0, -1], "charge_transition_levels": [{"transition": "(0/-1)", "above_valence_band_eV": {"HSE06": 7.5, "PBE0": 7.9, "r2SCAN": 6.55, "r2SCAN_in_the_large_cell": 6.57}, "below_conduction_band_in_HSE06_eV": 0.28}]}}, "states": [{"method": "HSE06", "charge": 2, "stable_for_fermi_levels_eV": null, "net_spin_μB": 4, "structure": "One Mg lies 0.61 Å from a 4-fold site of Si, with 4 O at 1.92 to 2.00 Å. One Zr lies between the sites, with 5 O at 1.91 to 2.39 Å. A 4-fold site of Si is empty, 2.58 Å from the Mg and 1.06 Å from the Zr. Those two atoms are 3.61 Å apart. Its largest moments, in μB, are 0.91 on O, 0.89 on O, 0.88 on O and 0.87 on O.", "energy_eV": {"HSE06": -4831.203}, "of_which_Kumagai_Oba_correction_eV": 1.532}, {"method": "HSE06", "charge": 1, "stable_for_fermi_levels_eV": null, "net_spin_μB": 3, "structure": "One Mg lies 0.51 Å from a 4-fold site of Si, with 4 O at 1.84 to 1.99 Å. One Zr lies between the sites, with 5 O at 1.92 to 2.42 Å. A 4-fold site of Si is empty, 2.63 Å from the Mg and 1.01 Å from the Zr. Those two atoms are 3.61 Å apart. Its largest moments, in μB, are 0.92 on O, 0.84 on O, 0.80 on O and 0.18 on O.", "energy_eV": {"HSE06": -4831.026}, "of_which_Kumagai_Oba_correction_eV": 0.443}, {"method": "HSE06", "charge": 0, "stable_for_fermi_levels_eV": [0.0, 3.61], "net_spin_μB": 0, "structure": "One O lies between the sites, with 1 O at 1.43 Å and 1 Zr at 2.08 Å. One Mg lies between the sites, with 4 O at 1.83 to 2.14 Å. One Zr lies about midway between a 2-fold site of O and a 4-fold site of Si, both empty, with 5 O at 1.92 to 2.36 Å. A 4-fold site of Si is empty, 1.50 Å from the O, 1.48 Å from the Mg and 2.19 Å from the Zr.", "energy_eV": {"HSE06": -4832.178}, "of_which_Kumagai_Oba_correction_eV": 0, "nearest_atoms": ["O -0.14 -1.20 -0.09", "Mg 1.26 1.09 -0.86", "Zr -1.51 -0.09 1.01", "O 0.56 -0.82 -1.28", "O -0.60 1.48 -0.50", "O 2.03 0.67 0.74", "O -3.14 0.45 0.16", "O -1.43 1.12 2.53", "O -2.40 -1.44 2.20", "O 2.79 1.07 -2.35"], "next_state_found": {"method": "HSE06", "higher_by_eV": {"HSE06": 0.05}, "net_spin_μB": 0, "structure": "One O lies between the sites, with 1 O at 1.42 Å and 1 Zr at 2.04 Å. One Mg lies between the sites, with 4 O at 1.86 to 2.21 Å. One Zr lies about midway between a 4-fold site of Si and a 2-fold site of O, both empty, with 5 O at 1.93 to 2.37 Å. A 4-fold site of Si is empty, 1.58 Å from the O, 1.35 Å from the Mg and 2.30 Å from the Zr."}}, {"method": "HSE06", "charge": -1, "stable_for_fermi_levels_eV": null, "net_spin_μB": 1, "structure": "One O lies between the sites, with 1 Zr at 2.00 Å, 1 Mg at 2.03 Å and 5 O at 2.32 to 2.97 Å. One Mg lies 0.70 Å from a 4-fold site of Si, with 4 O at 1.82 to 2.03 Å. One Zr lies 0.65 Å from a 4-fold site of Si, with 5 O at 1.93 to 2.47 Å. A 2-fold site of O is empty, 1.00 Å from the O, 2.28 Å from the Mg and 1.10 Å from the Zr. Its largest moments, in μB, are 0.74 on O and 0.23 on O.", "energy_eV": {"HSE06": -4828.428}, "of_which_Kumagai_Oba_correction_eV": 0.221}, {"method": "HSE06", "charge": -2, "stable_for_fermi_levels_eV": [3.61, 7.78], "net_spin_μB": 0, "structure": "One Zr lies 0.30 Å from a 4-fold site of Si, with 4 O at 1.82 to 1.99 Å. One Mg lies 0.38 Å from a 4-fold site of Si, with 4 O at 1.86 to 1.92 Å. Those two atoms are 3.21 Å apart.", "energy_eV": {"HSE06": -4824.95}, "of_which_Kumagai_Oba_correction_eV": 1.144, "nearest_atoms": ["Zr 0.39 -1.25 -0.93", "Mg -0.39 1.25 0.93", "O -0.79 0.07 -0.53", "O -1.02 2.88 0.26", "O -1.27 0.49 2.40", "O 1.46 1.07 1.23", "O -0.65 -2.76 -1.67", "O 1.62 -0.73 -2.38", "O 1.55 -2.00 0.51"], "next_state_found": {"method": "HSE06", "higher_by_eV": {"HSE06": 0.05}, "net_spin_μB": 0, "structure": "One Mg lies 0.37 Å from a 4-fold site of Si, with 4 O at 1.87 to 1.92 Å. One Zr lies on a 4-fold site of Si, with 4 O at 1.82 to 1.98 Å. Those two atoms are 3.22 Å apart."}}], "search": {"charges_tried": [-4, -3, -2, -1, 0, 1, 2], "r2SCAN_relaxations_in_the_small_cell": 388, "r2SCAN_relaxations_in_the_main_cell": 65, "HSE06_relaxations": 24}, "host_crystal": {"lattice": "relaxed in r²SCAN", "primitive_cell_Å": ["4.9208 0.0000 0.0000", "-2.4604 4.2615 0.0000", "0.0000 0.0000 5.4165"], "atoms_Å": ["Si 2.3079 0.0000 3.6110", "Si -1.1539 1.9987 1.8055", "Si 1.3064 2.2628 0.0000", "O -1.0889 3.1153 2.9720", "O 0.3069 1.7608 1.1665", "O 0.7820 3.6469 4.7775", "O 3.2424 0.6146 2.4444", "O 1.3715 1.1462 4.2499", "O 2.7673 2.5007 0.6389"], "static_permittivity_in_r2SCAN_xx_yy_zz": [4.4, 4.4, 4.6], "supercells": {"small": {"atoms": 72, "nearest_image_Å": 10.1}, "main": {"atoms": 144, "nearest_image_Å": 13, "matrix": [[-2, 1, 0], [-2, -3, 0], [2, 1, 2]], "k_point": [0.23, -0.23, -0.25]}, "large": {"atoms": 288, "nearest_image_Å": 16.9}}}, "notes_on_the_results": {"notes_with_values_in_HSE06_unless_they_name_another_method": ["Mg_Si–Zr_Si(0) has rearranged so that the Zr lies 0.92 Å from a site of O, so its binding and levels aren't those of a plain pair on nearest sites.", "Mg_Si–Zr_Si(0) has more of the host's atoms off their sites than at -2, so its further carriers may be held by the rearranged host as much as by the defect.", "Mg_Si–Zr_Si(+1) has a state in which atoms of the host have joined or left their sites to take the further holes, which isn't counted. It would lie under the less positive charges for a Fermi level below 2.07 eV.", "Mg_Si–Zr_Si(+2) has a state in which atoms of the host have joined or left their sites to take the further holes, which isn't counted. It would lie under the less positive charges for a Fermi level below 1.27 eV.", "Mg_Si(+1) has more of the host's atoms off their sites than at -2, so its further carriers may be held by the rearranged host as much as by the defect.", "Mg_Si(+1) wasn't searched in full, and its shape wasn't carried to further charges or to pairs, so a pair's binding against it may be too weak.", "Mg_Si(0) has more of the host's atoms off their sites than at -2, so its further carriers may be held by the rearranged host as much as by the defect.", "Mg_Si(+2) has a state in which atoms of the host have joined or left their sites to take the further holes, which isn't counted. It would lie under the less positive charges for a Fermi level below 1.37 eV.", "Zr_Si(-2) has a state in which atoms of the host have left their sites to take the further electrons, which isn't counted. It would lie under the more positive charges for a Fermi level above 7.19 eV."]}, "run_times": ["search of many r²SCAN relaxations, four at a time, in the small cell, 10 runs (72 atoms): 691 to 2,004 s each on 16 vCPUs (AMD EPYC).", "r²SCAN relaxation, in the main cell, 66 runs: 29 to 321 s each on 8 vCPUs (AMD EPYC, Intel Xeon).", "HSE06 band edges, in the primitive cell (9 atoms): 14 s on 32 vCPUs (AMD EPYC).", "r²SCAN band edges, in the primitive cell, 2 runs (9 atoms): 5 to 16 s each on 32 vCPUs (AMD EPYC).", "HSE06 relaxation, in the main cell, 25 runs: 5 to 20 s each on one H100.", "r²SCAN relaxation, in the large cell: 27 s on 32 vCPUs (AMD EPYC).", "r²SCAN relaxation, in the large cell, 2 runs: 6 to 7 s each on one H100.", "PBE0 relaxation, in the main cell, 3 runs: 5 to 6 s each on one H100.", "PBE0 band edges, in the primitive cell (9 atoms): 12 s on 32 vCPUs (AMD EPYC)."]}